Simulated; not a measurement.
{"formula": "CrPt2Zn", "space_group": "I4/mmm", "property": "optical response and colour of a metal", "method": {"name": "r²SCAN", "program": "dft", "known_error": "In our tests on 21 metals, its reflectance near 633 nm missed the measured one by 4 percentage points in the median, but by 19 to 28 in copper, TiN and AuAl₂, and in an earlier test by 38 in VN."}, "notes": ["The spectrum is that of independent particles, without local fields or spin–orbit coupling. The free electrons' damping isn't calculated, but taken as 0.1 eV. The transitions between bands are smeared by 0.1 eV, and their lifetimes, which would smooth peaks and dips, are left out.", "A reflectance is a flat surface's at normal incidence, and the colour is that of its mirror reflection in daylight. They and ε are means over polarisations. The film is free-standing and has that mean ε, and the sunlight is AM1.5G. The sphere is far smaller than the wavelength, and a value for a range is a mean over photon energy.", "These are the figures of the magnetic order that is given, and can change much with that order. The plasma energy and colour can be far off if the moments are false.", "The lowest plasmon is taken as the first energy at which ε₁ rises through zero with an ε₂ under 2, or under 5 if that zero is sharp. The strongest peak of energy loss can lie far higher. Over 8 eV ε₁ often grazes zero, so the plasmon can be many eV wide, and another zero could have counted. Its energy hasn't been tested against measurement.", "The remaining notes are on the crystal's structure and ground state.", "r²SCAN puts the magnetic metals Cr, Fe and Co too low in energy beside many of their compounds, so one that has been made can seem unstable, most of all where that element is among its competing phases.", "r²SCAN can give a metal moments that are too large, or that the real one lacks, and can choose the wrong order."], "values": {"unscreened_plasma_energy_of_free_electrons_eV": 3.61, "least_unscreened_plasma_energy_over_polarisations_eV": 3.01, "polarisation_of_plasmon_and_onset": "across c", "lowest_plasmon_eV": 20.53, "interband_onset_eV": null, "reflectance_percent": {"450 nm": 61, "550 nm": 67, "633 nm": 67, "650 nm": 66}, "permittivity_at_633_nm": {"ε1": -2.7, "ε2": 46}, "interband_ε2": {"0.5 eV": 21, "0.75 eV": 33, "1 eV": 33, "1.25 eV": 33, "1.5 eV": 40, "2 eV": 44, "3 eV": 15, "5 eV": 6.8}, "plasmonic_quality_−ε1/ε2_at_633_nm": 0.06, "colour_CIELAB": {"L*": 85, "a*": 0, "b*": 5, "C*": 5}, "sunlight_absorbed_by_an_opaque_piece_percent": 38, "daylight_through_a_10_nm_film_percent": 13, "width_of_hyperbolic_range_eV": 0.0, "absorption_of_a_small_sphere_in_water_um2_per_um3": {"400 to 700 nm": 11, "700 to 1350 nm": 2.7}, "mean_interband_ε2_from_800_to_2500_nm": 33}, "structure": {"cell": {"a": 3.949, "c": 7.352}, "sites": [["Cr", "2a", 0, 0, 0], ["Pt", "4d", 0, 0.5, 0.25], ["Zn", "2b", 0, 0, 0.5]], "relaxed_in": "r²SCAN", "starting_structure": "a calculated one from the Alexandria database"}, "ground_state": {"method": "r²SCAN", "program": "dft", "energy_above_hull_meV_per_atom": 32, "magnetic_order": "antiferromagnetic"}, "notes_on_the_results": {"notes": ["The free electrons' plasma energy is 3.61 eV (3.9 across c and 3.0 along c). The plasmon is given for light polarised across c, where the crystal conducts best. That polarisation's ε₁ first rises through zero at 0.52 eV, but with an ε₂ of 34 that is too damped to count as a plasmon. The lowest zero that is sharp, or has little loss, is the plasmon at 20.53 eV.", "Up to 8 eV, the mean ε₂ of the transitions between bands has a local peak of 49 at 1.8 eV. For light polarised across c, the ε₂ of the transitions between bands is already over 1 at 0.3 eV, the lowest energy that is looked at, so no onset is given. A clear window, in which it stays under 1 just above the plasmon, is looked for only where the plasmon lies under 5 eV.", "At 633 nm, depending on the polarisation, it reflects 68% across c and 64% along c, a contrast of 4 points.", "The absorption of a small sphere of it in water has no strong, clear peak between 0.5 and 5 eV, but rises to 77 μm² per μm³ by 5 eV. The sphere's plasmon needs ε₁ near −3.5 and a small ε₂.", "From 6.12 eV to 6.21 eV, ε₁ is negative for one polarisation and positive for another, and that is the widest of several such stretches. But to count as hyperbolic it has to be larger in size than ε₂ in both, and no such range is 0.05 eV wide. Within that stretch it comes nearest at 6.16 eV, where ε is −1.4 + 6.0i across c and 0.11 + 7.2i along c."]}, "run_times": {"this_property": ["r²SCAN single point with independent-particle optics (8 atoms, 810 k-points, 405-point k-mesh for the optics, 131 bands, k·p interpolation between the k-points, spin-polarised): 1.7 min on 4 vCPUs (AMD EPYC)."]}}